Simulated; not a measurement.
{"formula": "Ti2FeNiSb2", "space_group": "R3m", "property": "Seebeck coefficient against doping and temperature", "of": {"carriers": "holes"}, "method": {"name": "Boltzmann equation at a constant relaxation time, on r²SCAN's bands with spin–orbit coupling", "program": "The DFT code and BoltzTraP2 26.3.1", "known_error": "In our only tests with gaps over 1 eV in r²SCAN, on three oxides and TiCoSb, whose gaps reach 2.2 eV, it fell short of all 14 measured coefficients, typically by a third."}, "notes": ["BoltzTraP2 interpolated the bands from 229 k-points that symmetry leaves distinct, and misses further points near the edges by about 1 meV.", "In an intermetallic compound of a transition metal, HSE06 can make the gap far too wide.", "Each mass is that of one parabolic band with as many holes and the same conductivity or Seebeck coefficient. Those are of the holes alone, and count the undoped crystal's own among them.", "The values without an axis are for grains of all orientations side by side.", "While one sign of carrier conducts, the coefficient depends on how the relaxation time changes with energy, and not on its length. The second set of values has scattering in proportion to the density of states, which in doped crystals missed measurements by more, nearly always falling short, and sometimes had the wrong sign.", "Doping only moves the Fermi level in the static crystal's bands, which is crude at 10²¹ per cm³. Phonon drag and polarons are left out, and whether the crystal can be so doped or so heated isn't calculated."], "caution": "Some of these results are doubtful; see the notes after them.", "values": {"net_doping_per_cm3": [1e+18, 1e+19, 1e+20, 1e+21], "seebeck_coefficient_microvolt_per_K": {"300 K": [627, 430, 239, 99], "600 K": [749, 551, 356, 183], "900 K": [338, 591, 424, 236]}, "seebeck_coefficient_with_scattering_by_density_of_states_microvolt_per_K": {"300 K": [563, 366, 177, 25], "600 K": [660, 462, 266, 86], "900 K": [500, 517, 331, 143]}, "seebeck_coefficient_by_axis_microvolt_per_K": {"a": {"300 K": [626, 428, 237, 95], "600 K": [747, 550, 355, 183], "900 K": [340, 592, 425, 238]}, "c": {"300 K": [630, 433, 243, 106], "600 K": [751, 554, 358, 182], "900 K": [334, 588, 421, 231]}}, "conductivity_over_relaxation_time_1e18_per_ohm_m_s": {"300 K": [0.02, 0.2, 2.0, 17], "600 K": [0.015, 0.15, 1.5, 13], "900 K": [0.034, 0.11, 1.1, 9.8]}, "conductivity_over_relaxation_time_by_axis_1e18_per_ohm_m_s": {"a": {"300 K": [0.021, 0.2, 2.0, 16], "600 K": [0.015, 0.15, 1.5, 13], "900 K": [0.034, 0.11, 1.1, 9.7]}, "c": {"300 K": [0.02, 0.2, 2.0, 18], "600 K": [0.016, 0.16, 1.5, 13], "900 K": [0.036, 0.12, 1.1, 10]}}, "undoped_seebeck_coefficient_microvolt_per_K": {"600 K": 281, "900 K": 174}, "undoped_seebeck_coefficient_with_scattering_by_density_of_states_microvolt_per_K": {"600 K": 715, "900 K": 429}, "undoped_seebeck_coefficient_by_axis_microvolt_per_K": {"a": {"600 K": 292, "900 K": 176}, "c": {"600 K": 260, "900 K": 171}}, "undoped_conductivity_over_relaxation_time_1e18_per_ohm_m_s": {"600 K": 0.00056, "900 K": 0.031}, "undoped_conductivity_over_relaxation_time_by_axis_1e18_per_ohm_m_s": {"a": {"600 K": 0.00055, "900 K": 0.031}, "c": {"600 K": 0.00059, "900 K": 0.032}}, "undoped_carriers_of_each_sign_per_cm3": {"600 K": 2.4e+16, "900 K": 1.8e+18}, "fermi_level_below_the_valence_band_top_eV": {"300 K": [-0.12, -0.06, 0.0, 0.11], "600 K": [-0.32, -0.2, -0.08, 0.06], "900 K": [-0.48, -0.37, -0.19, 0.0]}, "conductivity_mass_in_electron_masses": {"300 K": [1.4, 1.4, 1.4, 1.7], "600 K": [1.9, 1.9, 1.9, 2.2], "900 K": [2.6, 2.6, 2.6, 2.9]}, "seebeck_mass_in_electron_masses": {"300 K": [2.8, 2.8, 2.9, 3.6], "600 K": [3.6, 3.6, 3.7, 4.1], "900 K": [4.2, 4.2, 4.2, 4.3]}, "highest_power_factor_over_relaxation_time_1e10_W_per_m_K2_s": {"300 K": 16, "600 K": 43, "900 K": 55}, "doping_at_that_power_factor_per_cm3": {"300 K": 1e+21, "600 K": 1e+21, "900 K": 1e+21}, "seebeck_coefficient_at_that_power_factor_microvolt_per_K": {"300 K": 99, "600 K": 183, "900 K": 236}, "with_a_coefficient_of_at_least_100_microvolt_per_K": {"highest_power_factor_over_relaxation_time_1e10_W_per_m_K2_s": {"300 K": 16}, "doping_at_that_power_factor_per_cm3": {"300 K": 1e+21}, "seebeck_coefficient_at_that_power_factor_microvolt_per_K": {"300 K": 100}}, "gap_of_these_bands_eV": 1.09}, "structure": {"cell": {"a": 4.176, "c": 20.228}, "sites": [["Ti", "3a", 0, 0, 0], ["Ti", "3a", 0, 0, 0.4927], ["Fe", "3a", 0, 0, 0.1182], ["Ni", "3a", 0, 0, 0.6221], ["Sb", "3a", 0, 0, 0.2447], ["Sb", "3a", 0, 0, 0.7483]], "relaxed_in": "r²SCAN", "starting_structure": "a calculated one from the Materials Project"}, "ground_state": {"method": "r²SCAN", "program": "dft", "energy_above_hull_meV_per_atom": 0, "magnetic_order": "none"}, "notes_on_the_results": {"notes": ["The undoped crystal's own electrons and holes change the coefficient by 10 μV/K or more up to 10¹⁹ per cm³ at 900 K, and the second set's often at heavier doping and lower temperature too. Those values hang on the gap, and on giving electrons and holes the same relaxation time. HSE06 gives these bands a gap of 1.50 eV.", "The bands have a gap of 1.09 eV, against a gap of 1.09 eV without spin–orbit coupling.", "Within 0.3 eV of their top, the valence bands have maxima at the zone-boundary point k = (0, 0.5, 1) (3 valleys), at Γ (one valley, 0.10 eV lower), at Γ (one valley, 0.19 eV lower), at Γ (one valley, 0.22 eV lower) and further off at other points. Here k is in the reciprocal axes of the conventional cell. Valleys with a barrier of under 15 meV between them count as one.", "The undoped values hang on the gap, and the coefficient above all on the assumption that electrons and holes have the same relaxation time. At 600 K they hold only for a perfect crystal, since a real one's defects can outnumber so few carriers. At 600 K the coefficient can be tens of μV/K off, since the sums count no state over 18 kT from the Fermi level. At 300 K the gap is too wide for the sums to give them.", "The highest power factor is sought among the dopings of 10¹⁷ to 10²¹ per cm³ that give the coefficient the carriers' own sign, and leave the Fermi level within 0.5 eV of the gap. At 300, 600 and 900 K it is still rising at one of those limits. At 300 K its coefficient is under 100 μV/K in size, so the carriers' own conduction of heat would leave a poor thermoelectric.", "The remaining notes are on the crystal's structure and ground state.", "Without spin–orbit coupling, a narrow gap in r²SCAN of a compound of Sb, Te, Hg or Tl can be too wide as well as too narrow."]}, "run_times": {"this_property": ["r²SCAN+SOC single point with band energies, 2 runs (6 atoms, 108 k-points): 9 s (bands at 48 k-points) and 28 s (bands at 218 k-points) on 16 vCPUs (AMD EPYC).", "r²SCAN+SOC single point with band energies (6 atoms, 108 k-points, bands at 3 k-points): 12 s on 4 vCPUs (AMD EPYC).", "BoltzTraP2, band interpolation and Boltzmann transport (6 atoms, 24 bands, 229 irreducible k-points): 14 s on 4 vCPUs (Intel Xeon).", "BoltzTraP2, band interpolation and search for valleys (6 atoms, 24 bands, 229 irreducible k-points): 6 s on 4 vCPUs (Intel Xeon).", "Together these used 12 vCPU-minutes."]}}